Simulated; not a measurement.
{"formula": "C7H14F3O3STe2", "space_group": "P-1", "property": "orbital make-up of the electronic states", "method": {"name": "r²SCAN+rVV10, with Löwdin's projections of the states", "program": "our DFT code", "known_error": "In our tests on 61 crystals, our DFT code and VASP agreed within 0.05 eV on a centre and 1 point on a share nine times in ten, but another choice of orbitals often changes a share by 10 to 60% of itself, and typically moves a centre by 0.1 eV, or by 0.3 for an early metal's d and 0.7 for a metal's p."}, "notes": ["Our DFT code projects the states on free atoms' orbitals, made orthogonal by Löwdin's method, and our own script averages over energy, so counts and shares are approximate.", "A shell's centre is the mean energy of the middle 80% of its filled states, over all its element's atoms, and its marks are the means around their 10% and 90% points. Its count includes its share of the bonds, so a formally empty shell has one too.", "Energies are from the valence-band top, and states are counted down to −12 eV, or −17 for Te 5s. A shell may have gaps between its marks, so its centre is a mean and needn't be a level. Weight in a distant band can pull a mark far out, and the centre too.", "The shares of the highest filled and the lowest empty state are means over any states that are degenerate with them. Those within 0.3 eV can differ, since a flatter band nearby can outweigh that state.", "The rest of the states lies in shells that aren't named, such as most elements' outer s, or in no orbital, as between the atoms.", "These states are calculated without spin–orbit coupling, which would split Te 5p.", "The remaining notes are on the crystal's structure and ground state.", "Without spin–orbit coupling, a narrow gap in r²SCAN+rVV10 of a compound of Sb, Te, Hg or Tl can be too wide as well as too narrow."], "caution": "Some of these results are doubtful; see the notes after them.", "values": {"filled_shells": {"C 2p": {"electrons_per_atom": 2.9, "centre_eV": -5.13, "lower_mark_eV": -9.4, "upper_mark_eV": -2.8}, "H 1s": {"electrons_per_atom": 0.7, "centre_eV": -5.31, "lower_mark_eV": -10.2, "upper_mark_eV": -3.0}, "O 2p": {"electrons_per_atom": 4.8, "centre_eV": -4.0, "lower_mark_eV": -7.5, "upper_mark_eV": -1.8}, "Te 5s": {"electrons_per_atom": 1.8, "centre_eV": -10.78, "lower_mark_eV": -13.7, "upper_mark_eV": -5.7}, "Te 5p": {"electrons_per_atom": 3.6, "centre_eV": -2.6, "lower_mark_eV": -6.0, "upper_mark_eV": -0.6}, "S 3p": {"electrons_per_atom": 1.4, "centre_eV": -7.21, "lower_mark_eV": -10.9, "upper_mark_eV": -5.4}, "F 2p": {"electrons_per_atom": 5.1, "centre_eV": -7.01, "lower_mark_eV": -10.5, "upper_mark_eV": -5.1}}, "shares_within_0.3_eV_of_the_valence_band_top_percent": {"Te 5p": 90, "C 2p": 3, "O 2p": 2, "Te 5s": 1, "H 1s": 1, "the rest": 2}, "shares_within_0.3_eV_of_the_conduction_band_bottom_percent": {"Te 5p": 92, "C 2p": 2, "Te 5s": 2, "H 1s": 1, "O 2p": 1, "the rest": 2}, "shares_of_the_highest_filled_state_percent": {"Te 5p": 91, "C 2p": 2, "O 2p": 1, "H 1s": 1, "Te 5s": 1, "the rest": 3}, "shares_of_the_lowest_empty_state_percent": {"Te 5p": 92, "Te 5s": 2, "C 2p": 2, "H 1s": 2, "the rest": 2}}, "structure": {"cell": {"a": 7.663, "b": 8.257, "c": 11.318, "alpha": 81.22, "beta": 88.55, "gamma": 65.46}, "sites": [["C", "2i", 0.0351, 0.3048, 0.3686], ["C", "2i", 0.1763, 0.0929, 0.6705], ["C", "2i", 0.2317, 0.002, 0.8001], ["C", "2i", 0.3499, 0.6325, 0.2581], ["C", "2i", 0.3825, 0.7862, 0.2971], ["C", "2i", 0.4208, 0.7551, 0.4322], ["C", "2i", 0.4372, 0.8607, 0.8077], ["H", "2i", 0.0231, 0.1797, 0.6595], ["H", "2i", 0.136, 0.9379, 0.8316], ["H", "2i", 0.2085, -0.0073, 0.6111], ["H", "2i", 0.2145, 0.1027, 0.8572], ["H", "2i", 0.253, 0.1766, 0.6412], ["H", "2i", 0.2592, 0.9146, 0.2696], ["H", "2i", 0.2338, 0.6086, 0.3038], ["H", "2i", 0.2988, 0.7465, 0.4803], ["H", "2i", 0.4448, 0.8661, 0.4589], ["H", "2i", 0.4517, 0.7515, 0.7596], ["H", "2i", 0.5061, 0.7958, 0.2512], ["H", "2i", 0.4611, 0.0842, 0.2263], ["H", "2i", 0.4807, 0.5084, 0.2696], ["H", "2i", 0.4522, 0.3695, 0.5393], ["O", "2i", 0.0178, 0.4426, 0.8121], ["O", "2i", 0.1134, 0.2439, 0.1506], ["O", "2i", 0.2239, 0.6042, 0.8018], ["Te", "2i", 0.2522, 0.6874, 0.0722], ["Te", "2i", 0.4403, 0.2652, 0.0139], ["S", "2i", 0.0303, 0.6155, 0.7921], ["F", "2i", 0.0338, 0.1426, 0.4013], ["F", "2i", 0.0887, 0.5809, 0.5651], ["F", "2i", 0.2116, 0.2908, 0.3931]], "relaxed_in": "r²SCAN+rVV10", "starting_structure": "a measured one from the Crystallography Open Database"}, "ground_state": {"method": "r²SCAN+rVV10", "program": "our DFT code", "energy_above_hull_meV_per_atom": 218, "magnetic_order": "none"}, "notes_on_the_results": {"notes": ["What a shell has below the lowest energy that is counted, as in the 2s bands of N, O and F, is left out, so its count can be short. That limit may run through a band here, so the marks and centres of H 1s, S 3p and F 2p may depend on it.", "The remaining notes are on the crystal's structure and ground state.", "Its volume ends 7% smaller than in the measured structure from which it began. The calculation leaves out thermal and zero-point expansion."]}, "run_times": {"this_property": ["Our DFT code, r²SCAN+rVV10 single point with density of states (60 atoms, 48 k-points, 320-point k-mesh for the density of states): 4.0 min on 16 vCPUs (Intel Xeon)."]}}